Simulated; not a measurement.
{"formula": "MgIrPdIn", "space_group": "F-43m", "property": "Mössbauer parameters", "of": {"nucleus": "193Ir"}, "method": {"name": "r²SCAN", "program": "dft", "known_error": "In our tests its isomer shifts missed 7 measured ones by 0.12 mm/s on average, of a range of 2.5, but none was in an alloy."}, "notes": ["The parameters are for atoms at rest. They are calculated with harder PAW data than usual. Velocities are for the γ ray of 73 keV.", "The isomer shift is against Ir metal, from the density at the nucleus by a straight line that is fitted to the measured shifts of 7 sites. So few sites make the known error itself unsure, and five of them are complex ions, which we calculated in salts of our own choice.", "The values leave out spin–orbit coupling."], "values": {"sites": {"Ir": {"isomer_shift_mm_per_s": -0.71, "quadrupole_splitting_mm_per_s": 0}}}, "structure": {"cell": {"a": 6.366}, "sites": [["Mg", "4a", 0, 0, 0], ["Ir", "4c", 0.25, 0.25, 0.25], ["Pd", "4d", 0.75, 0.75, 0.75], ["In", "4b", 0.5, 0.5, 0.5]], "relaxed_in": "r²SCAN", "starting_structure": "a calculated one from the Alexandria database"}, "ground_state": {"method": "r²SCAN", "program": "dft", "energy_above_hull_meV_per_atom": 17, "magnetic_order": "none"}, "notes_on_the_results": {"notes": ["By Löwdin's projections, Ir's d orbitals hold 8.47 electrons. These counts move charge from anions to cations, so they compare only between sites with like neighbours, and to about 0.03 electron."]}, "run_times": {"this_property": ["r²SCAN single point with electric field gradients, 2 runs (4 atoms, 800 eV cutoff): 48 s (18×18×18 k-mesh) and 1.7 min (25×25×25 k-mesh) on 4 vCPUs (AMD EPYC).", "r²SCAN single point (4 atoms, 15×15×15 k-mesh): 16 s on 4 vCPUs (AMD EPYC).", "Together these used 11 vCPU-minutes."]}}